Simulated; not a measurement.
{"formula": "Ca2IrO4", "space_group": "Pbca", "property": "band gap and magnetic moments under pressure", "method": {"name": "r²SCAN, from cells of slightly less and more volume with the shape and atoms relaxed, at 0 K", "program": "dft", "known_error": "In our tests of r²SCAN on nine mostly stiff crystals without moments, the gap's dE/d ln V was on average 1.0 eV from the measured one and its dE/dP 7 meV per GPa, though a soft crystal's error per GPa can be many times that, and those tests say nothing of a magnet's slopes."}, "notes": ["The remaining notes are on the crystal's structure and ground state.", "With spin–orbit coupling a gap in r²SCAN is usually too narrow, so it needn't be nearer the real one than the gap without.", "r²SCAN can choose the wrong magnetic order, or give one to a crystal that really has none."], "caution": "Some of these results are doubtful; see the notes after them.", "values": {"gap_slope_with_pressure_meV_per_GPa": -13.7, "gap_slope_with_log_volume_eV": 1.88, "least_direct_gap_slope_with_log_volume_eV": 1.58, "log_moment_slope_with_log_volume": 1.47, "hydrostatic_bulk_modulus_GPa": 137}, "structure": {"cell": {"a": 5.211, "b": 5.573, "c": 12.148}, "sites": [["Ca", "8c", 0.0046, 0.0602, 0.3475], ["Ir", "4a", 0, 0, 0], ["O", "8c", 0.0561, 0.0211, 0.8338], ["O", "8c", 0.1811, 0.1923, 0.5272]], "relaxed_in": "r²SCAN", "starting_structure": "a calculated one from the Alexandria database"}, "ground_state": {"method": "r²SCAN", "program": "dft", "energy_above_hull_meV_per_atom": 51, "band_gap_eV": 0.28, "band_gap_with_spin_orbit_eV": 0.0, "magnetic_order": "antiferromagnetic"}, "notes_on_the_results": {"notes": ["With 1% less and more volume (steps of 0.01 in ln V), and the shape and atoms relaxed, in the same magnetic order, the pressure changes by +1.39 and −1.36 GPa, which is a bulk modulus of 137 GPa. Each 1% of volume changes a by 0.86%, b by 0.02% and c by 0.11%.", "The r²SCAN gap changes by −20 meV when squeezed and by +17 meV when stretched, so dE/d ln V is 1.88 eV and dE/dP is −13.7 meV per GPa.", "The least direct gap changes by −15 meV when squeezed and by +16 meV when stretched, so its dE/d ln V is 1.58 eV and its dE/dP is −11.5 meV per GPa.", "The integral of the spin density's size, which is 0.11 μB per atom, changes by −1.46% when squeezed and by +1.48% when stretched, so d ln m/d ln V is 1.47.", "Spin–orbit coupling closes the gap in r²SCAN, so these values, which leave it out, may be far off.", "The remaining notes are on the crystal's structure and ground state.", "Another structure of this formula, one from OQMD in space group Cmmm, lies 14 meV per atom below the crystal.", "Another structure of this formula, one from the Materials Project in space group P-62m, lies 7 meV per atom below the crystal.", "Without a U, the gap in r²SCAN of a compound with moments on an open d shell can be several times too narrow.", "The moments vanish in a run with spin–orbit coupling, so the magnetic order that is given may exist only without it."]}, "run_times": {"this_property": ["r²SCAN relaxation in a fixed cell, 8 runs (56 atoms, 60 k-points, spin-polarised): from 56 s (1 step) to 3.0 min (5 steps) on 16 vCPUs (AMD EPYC), summing to 14 min.", "r²SCAN single point with band energies, 3 runs (56 atoms, 60 k-points, spin-polarised): from 3.1 min to 3.4 min (both of those: bands at 71 k-points) on 16 vCPUs, summing to 9.6 min.", "Together these used 6.4 vCPU-hours."]}}